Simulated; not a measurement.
{"formula": "MgZn3O4", "space_group": "Pmn2_1", "property": "Seebeck coefficient against doping and temperature", "of": {"carriers": "electrons"}, "method": {"name": "Boltzmann equation at a constant relaxation time, on r²SCAN's bands with spin–orbit coupling", "program": "The DFT code and BoltzTraP2 26.3.1"}, "notes": ["BoltzTraP2 interpolated the bands from 109 k-points that symmetry leaves distinct, and misses further points near the edges by about 1 meV.", "Each mass is that of one parabolic band with as many electrons and the same conductivity or Seebeck coefficient.", "The values without an axis are for grains of all orientations side by side.", "While one sign of carrier conducts, the coefficient depends on how the relaxation time changes with energy, and not on its length. The second set of values has scattering in proportion to the density of states, which in doped crystals missed measurements by more, nearly always falling short, and sometimes had the wrong sign.", "The highest power factor is sought among the dopings of 10¹⁷ to 10²¹ per cm³ that give the coefficient the carriers' own sign, and leave the Fermi level within 0.5 eV of the gap.", "Doping only moves the Fermi level in the static crystal's bands, which is crude at 10²¹ per cm³. Phonon drag and polarons are left out, and whether the crystal can be so doped or so heated isn't calculated.", "The remaining notes are on the crystal's structure and ground state.", "The gap of an oxide of Zn, Cd, In or tetravalent Sn in r²SCAN is often half the real one."], "caution": "Some of these results are doubtful; see the notes after them.", "values": {"net_doping_per_cm3": [1e+18, 1e+19, 1e+20, 1e+21], "seebeck_coefficient_microvolt_per_K": {"300 K": [-322, -143, -39, null], "600 K": [-413, -222, -76, null], "900 K": [-468, -274, -109, null]}, "seebeck_coefficient_with_scattering_by_density_of_states_microvolt_per_K": {"300 K": [-272, -104, -20, null], "600 K": [-361, -174, -43, null], "900 K": [-413, -221, -66, null]}, "seebeck_coefficient_by_axis_microvolt_per_K": {"a": {"300 K": [-322, -142, -39, null], "600 K": [-413, -222, -76, null], "900 K": [-468, -274, -109, null]}, "b": {"300 K": [-322, -143, -39, null], "600 K": [-413, -222, -76, null], "900 K": [-468, -274, -109, null]}, "c": {"300 K": [-322, -143, -39, null], "600 K": [-413, -222, -76, null], "900 K": [-468, -274, -109, null]}}, "conductivity_over_relaxation_time_1e18_per_ohm_m_s": {"300 K": [0.1, 1.0, 8.9, null], "600 K": [0.099, 0.98, 8.8, null], "900 K": [0.095, 0.94, 8.6, null]}, "conductivity_over_relaxation_time_by_axis_1e18_per_ohm_m_s": {"a": {"300 K": [0.1, 1.0, 8.9, null], "600 K": [0.099, 0.98, 8.8, null], "900 K": [0.095, 0.94, 8.6, null]}, "b": {"300 K": [0.1, 1.0, 8.8, null], "600 K": [0.098, 0.97, 8.6, null], "900 K": [0.094, 0.93, 8.5, null]}, "c": {"300 K": [0.11, 1.0, 9.0, null], "600 K": [0.1, 0.99, 8.9, null], "900 K": [0.096, 0.95, 8.7, null]}}, "fermi_level_above_the_conduction_band_bottom_eV": {"300 K": [-0.03, 0.05, 0.27, null], "600 K": [-0.12, 0.02, 0.26, null], "900 K": [-0.23, -0.04, 0.25, null]}, "conductivity_mass_in_electron_masses": {"300 K": [0.27, 0.28, 0.32, null], "600 K": [0.28, 0.29, 0.32, null], "900 K": [0.3, 0.3, 0.33, null]}, "seebeck_mass_in_electron_masses": {"300 K": [0.26, 0.26, 0.28, null], "600 K": [0.27, 0.27, 0.28, null], "900 K": [0.27, 0.27, 0.29, null]}, "highest_power_factor_over_relaxation_time_1e10_W_per_m_K2_s": {"300 K": 2.1, "600 K": 5.8, "900 K": 10}, "doping_at_that_power_factor_per_cm3": {"300 K": 1e+19, "600 K": 3e+19, "900 K": 7e+19}, "seebeck_coefficient_at_that_power_factor_microvolt_per_K": {"300 K": -130, "600 K": -134, "900 K": -134}, "gap_of_these_bands_eV": 1.94}, "structure": {"cell": {"a": 6.486, "b": 5.617, "c": 5.187}, "sites": [["Mg", "2a", 0, 0.1659, 0], ["Zn", "2a", 0, 0.8307, 0.4997], ["Zn", "4b", 0.2499, 0.3342, 0.5], ["O", "2a", 0, 0.1657, 0.6195], ["O", "2a", 0, 0.8339, 0.1175], ["O", "4b", 0.2487, 0.3326, 0.1178]], "relaxed_in": "r²SCAN", "starting_structure": "a calculated one from the Alexandria database"}, "ground_state": {"method": "r²SCAN", "program": "dft", "energy_above_hull_meV_per_atom": 24, "magnetic_order": "none"}, "notes_on_the_results": {"notes": ["The bands have a gap of 1.94 eV, against a gap of 1.95 eV without spin–orbit coupling.", "Within 0.3 eV of their bottom, the conduction bands have minima at Γ (one valley).", "A null Seebeck coefficient at one doping is where the Fermi level would lie over 0.5 eV beyond the gap, which wasn't calculated."], "on_the_method": {"known_error": "In our only tests with gaps over 1 eV in r²SCAN, on three oxides and TiCoSb, whose gaps reach 2.2 eV, it fell short of all 14 measured coefficients, typically by a third."}}, "run_times": {"this_property": ["r²SCAN+SOC single point with band energies, 3 runs (16 atoms, 48 k-points): from 22 s (bands at 29 k-points) to 28 s (bands at 55 k-points) on 16 vCPUs (AMD EPYC), summing to 73 s.", "BoltzTraP2, band interpolation and Boltzmann transport (16 atoms, 22 bands, 109 irreducible k-points): 9 s on 4 vCPUs (AMD EPYC).", "BoltzTraP2, band interpolation and search for valleys (16 atoms, 22 bands, 109 irreducible k-points): 4 s on 4 vCPUs (AMD EPYC).", "Together these used 20 vCPU-minutes."]}}